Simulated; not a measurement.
{"formula": "CrZn8", "space_group": "I4/mmm", "property": "magnetic moments under pressure", "method": {"name": "r²SCAN, from cells of slightly less and more volume with the shape and atoms relaxed, at 0 K", "program": "dft", "known_error": "In our tests of r²SCAN on three strongly magnetic metals, the net moment's fall with pressure was within 12% of the measured one in two of them, but three times too small in YFe₂, and in 29 crystals whose d ln m/d ln V was 1 or more, another meta-GGA found no magnetic order in half, and typically differed by a factor of two in the rest."}, "notes": ["The remaining notes are on the crystal's structure and ground state.", "r²SCAN puts the magnetic metals Cr, Fe and Co too low in energy beside many of their compounds, so one that has been made can seem unstable, most of all where that element is among its competing phases.", "r²SCAN can give a metal moments that are too large, or that the real one lacks, and can choose the wrong order."], "values": {"log_moment_slope_with_log_volume": 0.52, "hydrostatic_bulk_modulus_GPa": 95.0}, "structure": {"cell": {"a": 8.143, "c": 3.841}, "sites": [["Cr", "2a", 0, 0, 0], ["Zn", "8h", 0.3315, 0.3315, 0], ["Zn", "8i", 0.3354, 0, 0]], "relaxed_in": "r²SCAN", "starting_structure": "a calculated one from the Alexandria database"}, "ground_state": {"method": "r²SCAN", "program": "dft", "energy_above_hull_meV_per_atom": 46, "magnetic_order": "ferromagnetic"}, "notes_on_the_results": {"notes": ["With 2% less and more volume (steps of 0.02 in ln V), and the shape and atoms relaxed, in the same magnetic order, the pressure changes by +1.99 and −1.81 GPa, which is a bulk modulus of 95.0 GPa. Each 1% of volume changes a by 0.35% and c by 0.30%.", "The integral of the spin density's size, which is 0.47 μB per atom, changes by −1.07% when squeezed and by +1.03% when stretched, so d ln m/d ln V is 0.52. The net moment changes by −0.027 and +0.024 μB per formula unit."]}, "run_times": {"this_property": ["r²SCAN relaxation in a fixed cell, 5 runs (9 atoms, 648 k-points, spin-polarised): from 13 s (1 step) to 23 s (3 steps) on 16 vCPUs (AMD EPYC), summing to 93 s."]}}